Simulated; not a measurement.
{"title": "A matched pair for the selective deposition of HfO₂: HfCl₄, with aniline as the inhibitor, on WC(0001) and on SiO₂", "precursor": "HfCl₄ [hafnium tetrachloride]", "inhibitor": "aniline", "series": ["Selective deposition: HfCl₄ [hafnium tetrachloride], after aniline, on two surfaces. The first is each member in turn, and the second is amorphous SiO₂ with 4.1 OH per nm²"], "method": "Plane-wave PAW DFT, on periodic slabs. Learned potentials quenched any glass and proposed the poses and paths, and r²SCAN+rVV10 refined the lowest, so it gives the structures, bond lengths and charges. The other functionals' energies are single points on those structures, with hybrids only where the slab has a gap. A lower pose or path may exist, and only a few sorts of first reaction were searched. On a layer those were up to three sorts at what is left of the surface, and one attack on the inhibitor.", "known_errors": "Such calculations failed our test of whether they predict a measured selectivity. A kinetic rule, which we fixed beforehand, turned their energies into a call of growth on one surface, on the other, or with no selectivity. It was right for 22 of 50 published cases (44%), where always saying “no selectivity” is right for 25. Of the 25 selective cases it got 6 and had 3 backwards, and it called 9 of the other 25 selective. Where all the functionals agreed it was right for 19 of 38. On 24 further cases it got 11, as does that same guess. This tests the slabs, the energies and that rule together, and says nothing of any one energy's accuracy. The simpler comparisons of rates that are given here weren't tested themselves, and neither they nor the methods' agreement should be read as a forecast of whether or where a film grows. Each surface is one small, ideal patch, which is taken to stay as it is. A rate is that of the most reactive site that was found, however scarce, so a face with few such sites can seem as reactive as one with many. Steps, grain boundaries, dirt, later reactions, the precursor's decomposition in the gas and the growth of nuclei are left out, so a ratio of first steps' rates isn't a film's selectivity. This method's transition states missed our check against measurements: r²SCAN+rVV10 put 18 of 19, mostly of small molecules on silicon and metals, lower against the gas than experiments do, and was off by 0.38 eV on average (76% of their mean size, or 3.7 decades in a rate at 250 °C), and rev-vdW-DF2 by 0.30 eV (59%). A second check judged r²SCAN+rVV10's mean errors by pass marks that we fixed beforehand. Its measurements are mostly of small molecules, and its desorptions mostly of weakly bound ones, near 200 K. The 55 free-energy barriers to desorption from metals were 22% off, mostly too high, which passes, but is no better than guessing one value for all (rev-vdW-DF2 was 30% off, mostly too low, and misses). Without Au and Ag r²SCAN+rVV10's error is 32%, which would miss. The 31 on bare oxides and graphite were 18% off, which passes (rev-vdW-DF2 was 29% off, and misses). The 20 prefactors of desorption were 1.5 decades off, mostly too high, which only just passes, but is no better than guessing one value for all. The 16 free-energy barriers to a first reaction on metals were 26% off, mostly too low, which misses (rev-vdW-DF2 was 26% off, mostly too low, and misses). The 14 free-energy barriers to a layer's decomposition on metals were 51% off, mostly too high, which misses, and is no better than guessing one value for all (rev-vdW-DF2 was 50% off, and misses). The worst was four times too high, in a perfect layer that left its fragments no free site, and 3 more layers gave no value. The 10 chances that a precursor reacts at a collision were 4.2 decades off, too high in 8, which misses, and is no better than guessing one value for all (rev-vdW-DF2 was 4.0 decades off, too high in 8, and misses). About half of those references are our estimates from the dose that saturates a face, whereas the calculation is for its best site. The 12 chances that H₂ or CH₄ reacts at a collision with a metal were 1.6 decades off, too high in 12, which passes (rev-vdW-DF2 was 1.0 decades off, too high in 10, and passes). The 43 full layers' densities were 27% off, which misses. On metals the outcome was right for 42 of 43 molecules that react on heating, and 18 of 27 that leave whole, which misses. Another 5 of its slowest cases hadn't ended. No rate was checked for a precursor of Mo, Ru or Hf, on a native oxide, or for any precursor on a layer. The SiO₂ slab isn't in its lowest form. The values here count from the slab as it was prepared, unless they say otherwise.", "definitions": "Energies are electronic ones, in eV, with no zero-point term. A binding energy, a top and a reaction energy count from the surface and the molecule apart, and are negative where they lie lower. A reaction's top is its highest saddle, or what stands in for one, and its products may lie higher still. Its barrier is that top above the whole molecule's bound state, as it's given. No barrier was searched between that state and the gas or a path's start, so the desorption barrier is taken as the binding's size. A reaction's values are those of the site where its path was followed, and its product may lie lower at another. A table of the fastest reaction's rates takes each method's own fastest at each temperature. But on a layer each reaction's way in from the gas was followed too, and gives the top where it's the harder step. A star marks what is bound to the surface, and ·H a molecule or ligand that has taken up a hydrogen.", "rates": {"about": "Rates are by transition-state theory, from each named method's energies on r²SCAN+rVV10's structures, with a value for each temperature. The spread is the range of the methods' logarithms. rev-vdW-DF2 and optB88-vdW are close kin, so their agreement shows little. Gases are ideal, with their translation, rigid rotation, symmetry number and spin. Calculated vibrations are r²SCAN+rVV10's harmonic ones, of the whole molecule and of the surface's light atoms that it engages. A small imaginary one counts as real, and any under 50 cm⁻¹ is raised to that. Vibrations from the clean face are r²SCAN+rVV10's harmonic ones for the same sort of state without the inhibitor, so they leave out any entropy that crowding takes. Estimated vibrations come from a rule of ours, which turns a gas's rigid motions into soft vibrations and is fitted to calculated ones, so their prefactors are only typical ones. On 919 calculated states, most of them outside that fit, it misses the free energy's thermal part by 12% on average (about 13-fold in a rate at 280 °C), and by far more with bulky ligands, so it's shifted to match a like calculated state where there is one. Every site is taken to cover 0.2 nm², to match the calculated one, to ignore its neighbours and to trap each molecule that strikes it while it's empty. Desorption follows from that by detailed balance. “At once” marks a constant over kT/h, about 10¹³ s⁻¹, where this theory fails and no spread is given. A reaction's rate is how fast an unreacted site is converted for good, if that were its only reaction. A product can fall back until its by-product leaves, or until a further step uses it up, which is assumed to take a second. Only the time that a site spends unreacted is counted, so a rate can exceed that step's. A reaction with no barrier, whose product lies below the bound molecule, is taken straight from the gas, with no wait as that molecule, so its rate is an upper limit. An H atom that splits off an arriving molecule on a metal is assumed not to return. The rate includes the wait for a molecule, so it can't exceed the collisions, and methods that all reach that limit may still differ on the barrier. Tunnelling, other conformers and a weakly bound molecule's free gliding are left out, so the spread isn't the whole error. These are single steps on an ideal face, and not rates of growth.", "celsius": [150, 250, 350], "pressures_Pa": {"precursor": 10, "inhibitor": 100}}, "surfaces": {"WC(0001)": {"is": "bare WC(0001), ending in W", "work_function_eV": {"r²SCAN+rVV10": 5.17}}, "SiO₂": {"is": "amorphous SiO₂ with 4.1 OH per nm²", "note": "This is one patch of 1.5 nm² of one glass, whose sites differ from each other and from other patches'. It has strained small rings, and hollows about 5 Å deep.", "slab's_band_edges_from_the_vacuum_eV": {"r²SCAN+rVV10": {"highest_filled": -8.15, "lowest_empty": -1.93}, "HSE06-D3(BJ)": {"highest_filled": -9.09, "lowest_empty": -1.75}}}}, "precursor_on_the_clean_surfaces": {"WC(0001)": {"cell": "0.88 nm², 84 atoms before the gas, 3×3 k-points and 510 eV", "doubts": ["Some of these results are doubtful; see the notes after them."], "whole_molecule": {"held_by": "5 bonds between its Cl and the face's W", "shortest_distances_Å": {"its Cl to the face's W": 2.56}, "its_most_stretched_bond": "Hf–Cl, by 22%", "bader_charge_of_the_bound_molecule_e": -0.7, "binding_energy_eV": {"r²SCAN+rVV10": -2.61, "rev-vdW-DF2": -2.4, "optB88-vdW": -2.35, "spread": "0.26 eV (10%)"}, "vibrations": "calculated", "desorption": {"log10_prefactor_per_second_at_250_C": 17.4, "log10_rate_constant_per_second": {"r²SCAN+rVV10": [-12.4, -6.7, -2.9], "rev-vdW-DF2": [-9.9, -4.7, -1.2], "optB88-vdW": [-9.3, -4.2, -0.7], "spread": [3.1, 2.5, 2.2]}}}, "fastest_reaction_by_r²SCAN+rVV10_at_250_C": {"equation": "HfCl₄ → HfCl₃* + Cl* (one of its paths)", "doubts": ["Some of these results are doubtful; see the notes after them."], "sort": "a reaction in which its Hf–Cl bond parts", "bader_charge_of_the_gas's_atoms_at_its_end_e": -0.64, "reaction_energy_eV": {"r²SCAN+rVV10": -2.86, "rev-vdW-DF2": -2.54, "optB88-vdW": -2.45, "spread": "0.41 eV (14%)"}, "vibrations": "calculated", "notes_on_the_results": {"doubts": ["No barrier was found on the path to its product, so its rate is an upper limit.", "Its path starts from a shallow minimum 0.54 eV above the bound molecule in r²SCAN+rVV10, so a molecule that has settled needs at least that much."]}}, "other_reactions": [{"equation": "HfCl₄ → HfCl₃* + Cl* (one of its paths)", "r²SCAN+rVV10": {"reaction_energy_eV": -2.77}, "notes_on_the_results": {"doubts": ["At 250 °C its product mostly falls back."]}}], "notes_on_the_results": {"doubts": ["The bound molecule has a bond far longer than in the gas (Hf–Cl, by 22%), so it's only loosely called whole.", "The search for poses also met a reacted state (HfCl₄ → HfCl₂* + Cl* + Cl*) at about -3.0 eV in r²SCAN+rVV10, below the bound molecule and every product on the surface that is given. No path to it is given, so the molecule may be held more firmly than these values and rates suggest."]}}, "SiO₂": {"cell": "1.45 nm², 101 atoms before the gas, 1×1 k-points and 540 eV", "whole_molecule": {"held_by": "2 bonds between its Hf and the face's O and 2 hydrogen bonds between its Cl and the face's H", "shortest_distances_Å": {"its Hf to the face's O": 2.32, "its Cl to the face's H": 2.36}, "its_most_stretched_bond": "Hf–Cl, by 6%", "bader_charge_of_the_bound_molecule_e": -0.04, "binding_energy_eV": {"r²SCAN+rVV10": -1.32, "rev-vdW-DF2": -1.03, "optB88-vdW": -1.28, "HSE06-D3(BJ)": -1.36, "ωB97M-V": -1.44, "spread": "0.41 eV (31%)"}, "vibrations": "calculated", "desorption": {"log10_prefactor_per_second_at_250_C": 17.4, "log10_rate_constant_per_second": {"r²SCAN+rVV10": [3.0, 5.7, 7.6], "rev-vdW-DF2": [6.4, 8.5, 9.9], "optB88-vdW": [3.5, 6.2, 8.0], "HSE06-D3(BJ)": [2.5, 5.4, 7.3], "ωB97M-V": [1.6, 4.6, 6.7], "spread": [4.8, 3.9, 3.2]}}}, "fastest_reaction_by_r²SCAN+rVV10_at_250_C": {"equation": "O–H* + HfCl₄ → O–HfCl₃* + HCl", "sort": "exchange of its Cl with the face's O–H", "lengths_at_its_top_Å": {"O–H, parting": 1.39, "H–Cl, forming": 1.43, "Hf–O, forming": 2.1}, "reaction_energy_with_the_by_product_in_the_gas_eV": {"r²SCAN+rVV10": -0.56, "rev-vdW-DF2": -0.43, "optB88-vdW": -0.59, "HSE06-D3(BJ)": -0.66, "ωB97M-V": -0.67, "spread": "0.24 eV (43%)"}, "desorption_barrier_of_the_by_product_eV": {"r²SCAN+rVV10": 0.5, "rev-vdW-DF2": 0.4, "optB88-vdW": 0.49, "HSE06-D3(BJ)": 0.43, "ωB97M-V": 0.49, "spread": "0.10 eV (20%)"}, "vibrations": "calculated", "log10_prefactor_per_second_at_250_C": 12.5}}}, "inhibitor_on_the_clean_surfaces": {"WC(0001)": {"cell": "0.88 nm², 84 atoms before the gas, 3×3 k-points and 510 eV", "whole_molecule": {"held_by": "7 bonds between its C and the face's W and 1 bond between its N and the face's W", "shortest_distances_Å": {"its C to the face's W": 2.21, "its N to the face's W": 2.29}, "its_most_stretched_bond": "C–C, by 5%", "bader_charge_of_the_bound_molecule_e": -1.01, "binding_energy_eV": {"r²SCAN+rVV10": -3.31, "rev-vdW-DF2": -3.13, "optB88-vdW": -2.92, "spread": "0.39 eV (12%)"}, "vibrations": "calculated", "desorption": {"log10_prefactor_per_second_at_250_C": 19.4, "log10_rate_constant_per_second": {"r²SCAN+rVV10": [-20.0, -12.4, -7.3], "rev-vdW-DF2": [-17.8, -10.7, -5.9], "optB88-vdW": [-15.3, -8.6, -4.2], "spread": [4.7, 3.8, 3.1]}}}, "fastest_reaction_by_r²SCAN+rVV10_at_250_C": {"equation": "aniline → NHPh* + H*, by N–H scission", "doubts": ["Some of these results are doubtful; see the notes after them."], "sort": "scission of its N–H bond", "lengths_at_its_top_Å": {"N–H, parting": 1.42}, "bader_charge_of_the_gas's_atoms_at_its_end_e": -1.82, "reaction_energy_eV": {"r²SCAN+rVV10": -3.46, "rev-vdW-DF2": -3.25, "optB88-vdW": -3.08, "spread": "0.38 eV (11%)"}, "vibrations": "calculated", "log10_prefactor_per_second_at_250_C": 13.4, "notes_on_the_results": {"doubts": ["By r²SCAN+rVV10 at 250 °C its H could return within a second, so its rate holds only if that H is carried off."]}}, "other_reactions": [{"equation": "aniline → C₆H₆N* + H*, by C–H scission", "doubts": ["Some of these results are doubtful; see the notes after them."], "r²SCAN+rVV10": {"reaction_energy_eV": -3.39}, "notes_on_the_results": {"doubts": ["Its reaction energy is that of a lower form of the product, to which no way was calculated."]}}]}, "SiO₂": {"cell": "1.45 nm², 101 atoms before the gas, 1×1 k-points and 540 eV", "whole_molecule": {"held_by": "1 hydrogen bond between its N and the face's H", "shortest_distances_Å": {"its N to the face's H": 1.73}, "bader_charge_of_the_bound_molecule_e": 0.11, "binding_energy_eV": {"r²SCAN+rVV10": -1.13, "rev-vdW-DF2": -1.03, "optB88-vdW": -1.3, "HSE06-D3(BJ)": -1.16, "ωB97M-V": -1.17, "spread": "0.27 eV (24%)"}, "vibrations": "calculated", "desorption": {"log10_prefactor_per_second_at_250_C": 17.4, "log10_rate_constant_per_second": {"r²SCAN+rVV10": [5.1, 7.5, 9.0], "rev-vdW-DF2": [6.3, 8.5, 9.9], "optB88-vdW": [3.1, 5.8, 7.7], "HSE06-D3(BJ)": [4.7, 7.2, 8.8], "ωB97M-V": [4.7, 7.1, 8.7], "spread": [3.2, 2.7, 2.2]}}}, "fastest_reaction_by_r²SCAN+rVV10_at_250_C": {"equation": "OH* + aniline → NHPh* + H₂O", "doubts": ["Some of these results are doubtful; see the notes after them."], "sort": "condensation of its N–H with the face's O–H group", "lengths_at_its_top_Å": {"N–H, parting": 1.34, "O–H, parting": 1.34, "Si–N, forming": 1.85, "H–O, forming": 1.18}, "desorption_barrier_of_the_by_product_eV": {"r²SCAN+rVV10": 0.5, "rev-vdW-DF2": 0.38, "optB88-vdW": 0.46, "HSE06-D3(BJ)": 0.39, "ωB97M-V": 0.47, "spread": "0.12 eV (24%)"}, "vibrations": "calculated", "log10_prefactor_per_second_at_250_C": 11.8, "notes_on_the_results": {"doubts": ["An approximate top stands in for its transition state, so its rate is rough.", "Its top is a saddle that a separate search of ours found, and wasn't converged again here."]}}, "other_reactions": [{"equation": "aniline → NHPh* + H*, by N–H scission, opening one of the face's Si–O bonds", "r²SCAN+rVV10": {"reaction_energy_eV": -0.46}, "notes_on_the_results": {"doubts": ["At 250 °C its product mostly falls back."]}}]}}, "inhibitor_layers": {"WC(0001)": {"form": "a layer of C₆H₆N from aniline, held by C–W and N–W bonds (aniline → C₆H₆N* + ½ H₂)", "doubts": ["Some of these results are doubtful; see the notes after them."], "molecules_in_the_cell": 3, "molecules_per_nm2": 3.4, "height_Å": 4.4, "bonds_to_the_face": {"N–W": {"for_each_molecule": 0.7, "mean_Å": 2.32}, "C–W": {"for_each_molecule": 6.7, "mean_Å": 2.35}}, "share_of_the_face_hidden_from_above": 0.97, "widest_opening_from_above_Å": 0.6, "widest_opening_with_one_missing_Å": 3.8, "energy_of_adding_the_first_eV": {"r²SCAN+rVV10": -2.32, "rev-vdW-DF2": -2.15, "optB88-vdW": -1.93, "spread": "0.39 eV (17%)"}, "notes_on_the_results": {"doubts": ["By r²SCAN+rVV10's rates aniline → C₆H₆N* + ½ H₂ (by scission of its N–H bond) is likelier than this form, but left much more of the face open in the potential's search."]}}, "SiO₂": {"form": "a layer of C₆H₆N from aniline, held by N–Si bonds, in place of some of the face's OH (aniline + OH* → C₆H₆N* + H₂O)", "molecules_in_the_cell": 5, "molecules_per_nm2": 3.4, "height_Å": 3.9, "bonds_to_the_face": {"N–Si": {"mean_Å": 1.7}}, "hydrogen_bonds": {"the face's O–H to its N": {"for_each_molecule": 0.2, "mean_Å": 1.78}, "its N–H to the face's O": {"for_each_molecule": 0.2, "mean_Å": 2.17}}, "share_of_the_face_hidden_from_above": 0.81, "widest_opening_from_above_Å": 3.2, "widest_opening_with_one_missing_Å": 4.3, "energy_of_adding_the_first_eV": {"r²SCAN+rVV10": 0.11, "rev-vdW-DF2": 0.12, "optB88-vdW": -0.07, "HSE06-D3(BJ)": -0.05, "ωB97M-V": 0.0, "spread": "0.19 eV (173%)"}, "notes_on_the_results": {"doubts": ["By r²SCAN+rVV10 this form wouldn't be taken up in 100 s at 100 Pa and then stay for a second, between 100 and 300 °C, so the layer may not form.", "At 200 °C, with the inhibitor at 100 Pa and what it gives off at 0.1 Pa, this layer's free energy is about 0.4 eV a cell above that of a layer of 1 molecule, by r²SCAN+rVV10 and a lone molecule's thermal terms. So it would fill only with more of the inhibitor, or less of that gas."]}}}, "precursor_on_a_full_layer": {"WC(0001)": {"cell": "0.88 nm², with 123 atoms in the slab and its layer, 2×2 k-points and a cutoff of 510 eV", "whole_molecule": {"held_by": "bonding of its Hf to an inhibitor's N", "shortest_distances_Å": {"its Hf to an inhibitor's N": 2.42}, "height_of_its_Hf_above_the_undisturbed_layer's_highest_heavy_atom_Å": 2.0, "bader_charge_of_the_bound_molecule_e": -0.09, "binding_energy_eV": {"r²SCAN+rVV10": -0.96, "rev-vdW-DF2": -0.8, "optB88-vdW": -1.0, "spread": "0.20 eV (21%)"}, "vibrations": "estimated", "desorption": {"log10_prefactor_per_second_at_250_C": 17.5, "log10_rate_constant_per_second": {"r²SCAN+rVV10": [7.4, 9.4, 10.7], "rev-vdW-DF2": [9.3, 10.9, 12.0], "optB88-vdW": [6.9, 9.0, 10.3], "spread": [2.4, 1.9, 1.7]}}}, "fastest_reaction_by_r²SCAN+rVV10_at_250_C": {"equation": "HfCl₄ → HfCl₃* + Cl*", "doubts": ["Some of these results are doubtful; see the notes after them."], "sort": "a reaction in which its Hf–Cl bond parts", "lengths_at_its_top_Å": {"Hf–Cl, parting": 3.84}, "reaction_energy_eV": {"r²SCAN+rVV10": -2.05, "rev-vdW-DF2": -1.81, "optB88-vdW": -1.98, "spread": "0.24 eV (12%)"}, "vibrations": "from the clean face and estimated", "log10_prefactor_per_second_at_250_C": 13.1, "notes_on_the_results": {"doubts": ["The search moved inhibitors by up to 2.9 Å across the face, and the energies include that. No barrier to those moves was calculated, so the layer may block more than this shows."]}}}, "SiO₂": "It wasn't calculated, since this layer isn't shown to stay at any of these temperatures, by any of the methods."}, "precursor_on_a_layer_with_one_molecule_missing": {"WC(0001)": {"cell": "0.88 nm², with 110 atoms in the slab and its layer, 2×2 k-points and a cutoff of 510 eV", "not_searched": ["No further reaction was searched, since in the learned potential the precursor reacts freely with the face itself."], "whole_molecule": {"held_by": "bonding of its Hf to the face's W, bonding of its Cl to the face's W and hydrogen bonding of its Cl to an inhibitor's H", "shortest_distances_Å": {"its Cl to the face's W": 2.5, "its Hf to the face's W": 2.86}, "height_of_its_Hf_above_the_undisturbed_layer's_highest_heavy_atom_Å": -0.9, "bader_charge_of_the_bound_molecule_e": -0.75, "binding_energy_eV": {"r²SCAN+rVV10": -1.97, "rev-vdW-DF2": -1.71, "optB88-vdW": -1.72, "spread": "0.26 eV (13%)"}, "vibrations": "estimated", "desorption": {"log10_prefactor_per_second_at_250_C": 17.5, "log10_rate_constant_per_second": {"r²SCAN+rVV10": [-4.6, -0.3, 2.5], "rev-vdW-DF2": [-1.5, 2.2, 4.6], "optB88-vdW": [-1.6, 2.0, 4.5], "spread": [3.1, 2.5, 2.1]}}}}, "SiO₂": "It wasn't calculated, since this layer isn't shown to stay at any of these temperatures, by any of the methods."}, "comparison": {"about": "These are calculated steps on ideal slabs, and no forecast of whether or where a film grows, even where the methods agree. A rule that we built on such steps called 22 of 50 published cases of selective deposition rightly (44%), where always saying “no selectivity” gets 25. What follows comes from the same states as the rates above. The precursor's uptake is how often an empty site gains it for at least a second. Where the bound molecule stays that long, every collision is assumed to count, less any that a calculated saddle before that state turns back. Otherwise it's the collisions times the chance of its likeliest reaction that leaves its central atom there. It has a range where a product can fall back or carry that atom off, or where the whole molecule, if it ignored its neighbours, would fill most sites but leaves within a second, as the further step that uses that state up takes a second or no time. Where r²SCAN+rVV10 has a by-product leave within that second, its calculated exit is the further step, and gives no range. By our own criterion the inhibitor stays where a lone molecule takes the layer's form within 100 s at 100 Pa, and then can't return to the gas within a second. A form that loses an H to a metal, or an acidic one to a bare metallic nitride's N or a metal's adsorbed O (whose hop to the metal is assumed), stays instead unless it's over 0.2 eV uphill in free energy, with that H adsorbed or gone as H₂ at 0.1 Pa, and always where we lack the H's energy. The layer is then taken to be complete, unless heat removes one of its molecules, or takes one over the top of a scission on a metal (other than a β hydrogen's), within a second, which may only thin it, and the precursor then has no rate. Nor has it where a form that wouldn't last crosses such a top, or loses one of two fragments other than H, sooner than it returns to the gas. Otherwise, where no form stays the surface is taken to be clean, though a few molecules may still break there, and where only another form does, whose layer wasn't calculated, the precursor has no rate. A layer is full by our own cut-off on what a further molecule gains, and a missing molecule's site is as it was before the inhibitor came. Further bonds, cross-links and reactions of a molecule's leftover ligands are left out, and only a few sorts of loss were searched. A form that has given off a by-product is assumed not to return, though on a hydroxylated oxide it might, by taking a neighbouring OH's proton.", "the_inhibitor's_fate": {"WC(0001)": {"note": "These leave out its decomposition, which has no calculated rate.", "r²SCAN+rVV10": ["stays unless it decomposes", "stays unless it decomposes", "stays but may not fill its layer"], "rev-vdW-DF2": ["stays unless it decomposes", "stays but may not fill its layer", "stays but may not fill its layer"], "optB88-vdW": ["stays but may not fill its layer", "stays but may not fill its layer", "stays but may not fill its layer"]}, "SiO₂": {"r²SCAN+rVV10": ["reacts too slowly to stay", "reacts too slowly to stay", "reacts too slowly to stay"], "rev-vdW-DF2": ["reacts too slowly to stay", "reacts too slowly to stay", "reacts too slowly to stay"], "optB88-vdW": ["reacts too slowly to stay", "reacts too slowly to stay", "reacts too slowly to stay"], "HSE06-D3(BJ)": ["reacts too slowly to stay", "reacts too slowly to stay", "reacts too slowly to stay"], "ωB97M-V": ["reacts too slowly to stay", "reacts too slowly to stay", "reacts too slowly to stay"]}}, "log10_of_the_precursor's_uptake_on_WC(0001)_over_that_on_SiO₂": {"without the inhibitor": {"r²SCAN+rVV10": [0.0, 0.0, 0.0], "rev-vdW-DF2": [0.1, 0.4, 1.0], "optB88-vdW": [0.0, 0.0, 0.1], "spread": [0.1, 0.4, 1.0]}}, "at_250_C": {"the inhibitor": "By r²SCAN+rVV10, on WC(0001) the inhibitor stays unless it decomposes, and on SiO₂ it reacts too slowly to stay. On WC(0001) the layer's form comes from scission of one of its C–H bonds, but a lone molecule mostly reacts by scission of its N–H bond, from which no way to that form was calculated. On WC(0001) no rate is given for the layer's loss by heat or H₂O. On SiO₂ the inhibitor would react in about 10^4.9 s, so a longer dose or a slightly lower barrier would leave some of it. On SiO₂ the inhibitor's own barrier is rough, as its top is no saddle.", "without the inhibitor": "By r²SCAN+rVV10, on WC(0001) the precursor binds by 2.6 eV and stays, and is assumed to be taken up at every collision, which is an upper limit, as any barrier on its way in is left out. On WC(0001) its bound state already has a bond far longer than in the gas, and so is partly reacted. On SiO₂ the precursor is taken up by reacting (O–H* + HfCl₄ → O–HfCl₃* + HCl), at about 10^4 s⁻¹. Its calculated uptake is within tenfold on the two by all 3 methods. It's over 1 s⁻¹ on both by all 3 methods."}}, "run_times": {"about": "Measured hours of all the calculations that this pair draws on, most of which other records share. A card is a GPU.", "programs": ["dft", "dft", "PET-MAD-S 1.6.0", "simple-dftd3 1.7"], "r²SCAN+rVV10": {"core_hours": 548.01}, "rev-vdW-DF2": {"core_hours": 71.79}, "optB88-vdW": {"core_hours": 58.16}, "HSE06-D3(BJ)": {"core_hours": 2.75, "card_hours": 0.1}, "ωB97M-V": {"core_hours": 6.97, "card_hours": 0.2}, "searches, and other runs": {"core_hours": 283.67, "card_hours": 0.18}}}